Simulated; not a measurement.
{"formula": "KPbBeBr5", "space_group": "C2/c", "property": "electric field gradients and quadrupole couplings", "method": {"name": "r²SCAN+rVV10", "program": "dft", "known_error": "In our tests on 74 crystals, 83 quadrupole couplings of various elements lay typically 10% from the measured ones, and within 25% four times in five, though small ones can be far off."}, "notes": ["The gradients are for atoms at rest. Vzz is the tensor's principal value of largest size. A coupling is the size of eQVzz/h, for the isotope's tabulated quadrupole moment Q (Stone, IAEA, INDC(NDS)-0833, 2021). A site's number counts its element's sites in the structure's order.", "Spin–orbit coupling is left out, which can move the gradients at and beside Pb. In our tests it moved some heavy elements' by next to nothing, and Bi's in Bi₂Se₃ by over half.", "We haven't compared a gradient at Pb with measurement, so the known error doesn't cover it.", "The remaining notes are on the crystal's structure and ground state.", "Without spin–orbit coupling, the gap in r²SCAN+rVV10 of a halide of Tl or Pb is typically about 10% too narrow.", "With spin–orbit coupling a gap in r²SCAN+rVV10 is usually too narrow, so it needn't be nearer the real one than the gap without."], "caution": "Some of these results are doubtful; see the notes after them.", "structure": {"cell": {"a": 9.27, "b": 12.36, "c": 10.132, "beta": 114.6}, "sites": [["K", "4e", 0, 0.3659, 0.25], ["Pb", "4a", 0, 0, 0], ["Be", "4e", 0, 0.6876, 0.25], ["Br", "4e", 0, 0.1128, 0.25], ["Br", "8f", 0.1306, 0.2137, 0.6566], ["Br", "8f", 0.1611, 0.4157, 0.9305]], "relaxed_in": "r²SCAN+rVV10", "starting_structure": "a calculated one from the Alexandria database"}, "values": {"sites": {"K": {"Vzz_1e21_V_per_m2": -1.96, "asymmetry": 0.93, "isotope": "39K", "quadrupole_coupling_size_MHz": 2.85, "highest_NQR_line_MHz": 1.62}, "Pb": {"Vzz_1e21_V_per_m2": -21.8, "asymmetry": 0.37}, "Be": {"Vzz_1e21_V_per_m2": -0.03, "asymmetry": 0.56, "isotope": "9Be", "quadrupole_coupling_size_MHz": 0.038, "highest_NQR_line_MHz": 0.02}, "Br1": {"Vzz_1e21_V_per_m2": 13.5, "asymmetry": 0.89, "Vzz_axis": "along c", "isotope": "79Br", "quadrupole_coupling_size_MHz": 101, "highest_NQR_line_MHz": 56.8}, "Br2": {"Vzz_1e21_V_per_m2": 21.6, "asymmetry": 0.47, "Vzz_axis": "at 14° to its shortest bond (to Be)", "isotope": "79Br", "quadrupole_coupling_size_MHz": 161, "highest_NQR_line_MHz": 83.4}, "Br3": {"Vzz_1e21_V_per_m2": 21.2, "asymmetry": 0.36, "Vzz_axis": "at 13° to its shortest bond (to Be)", "isotope": "79Br", "quadrupole_coupling_size_MHz": 158, "highest_NQR_line_MHz": 80.8}}}, "ground_state": {"method": "r²SCAN+rVV10", "program": "dft", "energy_above_hull_meV_per_atom": 57, "magnetic_order": "none"}, "notes_on_the_results": {"notes": ["By Löwdin's projections, Br1's p orbital along the axis of Vzz holds 1.70 electrons, and the two across it 1.89 each on average; Br2's p orbital along the axis of Vzz holds 1.64 electrons, and the two across it 1.87 each on average; Br3's p orbital along the axis of Vzz holds 1.63 electrons, and the two across it 1.88 each on average. These counts move charge from anions to cations, so they compare only between sites with like neighbours, and to about 0.03 electron. In our tests such counts followed large changes of a gradient, but not always those of about 10%.", "Where the asymmetry is near 1, Vzz's sign and axis say little."]}, "run_times": {"this_property": ["r²SCAN+rVV10 single point with electric field gradients (16 atoms, 84 k-points): 14 s on 16 vCPUs (Intel Xeon).", "r²SCAN+rVV10 single point (16 atoms, 84 k-points): 23 s on 16 vCPUs (Intel Xeon).", "Together these used 9.9 vCPU-minutes."]}}